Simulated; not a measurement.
{"formula": "Cd4TeSe3", "space_group": "P-43m", "property": "point defect", "of": {"defect": "N on Se's site"}, "method": {"name": "r²SCAN+rVV10 supercell at one k-point, searched from several starting structures in PBEsol, corrected for its size, and set against HSE06's band edges", "program": "VASP 6.6.1, with our DFT code for the band edges and the permittivity, and pydefect 0.10.1 for the correction", "known_error": "Twenty-four acceptors' levels were 0.26 eV from measured ones on average, and mostly too deep, and localised holes were up to 0.8 eV too deep; formation energies were 0.5 eV off for Schottky and Frenkel pairs, nearly all in halides, and a like calculation of neutral oxygen vacancies was 0.8 eV off."}, "notes": ["Charges from +3 to −1 were calculated, in a supercell of 48 atoms whose images lie 10.7 Å apart. There, at one mean-value k-point, away from Γ, VASP relaxed 23 defect structures with PBEsol, and then, with r²SCAN+rVV10, the best at each charge that the defect held. A relaxation stops, often at its first step in the second functional, once it is predicted to gain under 4 meV more in the first or 8 meV in the second, and that gain is counted. One that runs out of steps may have up to 50 meV left. The size correction (after Kumagai and Oba) uses a static permittivity of 10.2.", "N₂ is taken as no richer than at 1000 K and 1 bar, and all else is at 0 K.", "Only the nearest neighbours are listed, so longer bonds may be left out.", "The remaining notes are on the crystal's structure and ground state.", "Without spin–orbit coupling, a narrow gap in r²SCAN+rVV10 of a compound of Sb, Te, Hg or Tl can be too wide as well as too narrow.", "With spin–orbit coupling a gap in r²SCAN+rVV10 is usually too narrow, so it needn't be nearer the real one than the gap without."], "caution": "Some of these results are doubtful; see the notes after them.", "values": {"host_band_gap_eV": 1.4, "stable_charges": [0, -1], "further_charges_may_be_stable": true, "transition_levels": [{"charges": "0/-1", "above_valence_band_eV": null, "below_conduction_band_eV": null}], "formation_energy_with_fermi_level_at_valence_band_top_eV": {"+3": 3.71, "+2": 3.89, "+1": 3.78, "0": null, "-1": 3.65}, "formation_energy_with_fermi_level_in_mid_gap_eV": 2.95, "growth_for_these_energies": {"favours_the_defect": "most", "chemical_potentials_from_elements_at_0_K_eV": {"N": -1.03, "Se": -1.45}, "in_equilibrium_with": ["the phases into which the crystal would decompose, in its place", "elemental Cd", "N₂ gas at 1000 K and 1 bar", "solid CdTe from the Materials Project"]}, "unpaired_electrons": {"0": 1, "-1": 0}}, "structure": {"cell": {"a": 6.206}, "sites": [["Cd", "4e", 0.2589, 0.2589, 0.2589], ["Te", "1a", 0, 0, 0], ["Se", "3c", 0, 0.5, 0.5]], "relaxed_in": "r²SCAN+rVV10", "starting_structure": "an ordered model of a disordered alloy, made by putting other elements into a structure from the Materials Project or the Crystallography Open Database and relaxing it with the learned potential PET-OMat"}, "ground_state": {"method": "r²SCAN+rVV10", "program": "our DFT code", "energy_above_hull_meV_per_atom": 11, "magnetic_order": "none"}, "notes_on_the_results": {"notes": ["Aligned by the mean electrostatic potential, HSE06's valence-band top lies 0.25 eV below r²SCAN+rVV10's, and its conduction-band bottom 0.23 eV above r²SCAN+rVV10's, whose gap is 0.92 eV with the supercell's settings. These values leave out spin–orbit coupling, which narrows the ground state's gap by 0.16 eV. Unless it is said below, a deep level stays put while those edges move, so its depth changes by that edge's shift.", "With r²SCAN+rVV10, VASP also ran the states that are stable or nearly so in a larger supercell, of 96 atoms whose images lie 15.2 Å apart, but at a charge of 0, a carrier that was held in the first cell didn't stay localised there. So they all keep the first cell's energies, of which that state's is less sure than usual.", "It isn't known whether the defect can turn positive.", "At a charge of −1, it has 4 Cd at 2.18 Å, where Se had 4 Cd at 2.66 Å. At a charge of 0 the defect has the localised hole. 30% of its orbital is on one N, with 14% in all on two Te nearby. The N's 4 bonds to Cd, of 2.18 Å, lengthen by 0.03 Å.", "At a charge of +3 it or the atoms near it can rearrange, but the best such structure that was found misses being stable by 0.22 eV where it comes nearest: it has 1 Te at 2.05 Å and 3 Cd at 2.23 to 2.29 Å, where Se had 4 Cd at 2.66 Å, and lies 1.1 Å off the site, and one Te atom has moved 1.8 Å towards the defect's site.", "These energies put the crystal 11 meV per atom above its competing phases of other formulas, which is within the functional's error, so it is taken as level with them, which narrows the chemical potentials' range or fixes them.", "The following capture's numbers are only for information, and aren't settled, since the energy of one of its two charges isn't. At a charge of 0 the defect can capture an electron from the conduction-band bottom, which frees 1.24 eV. The atoms then move, by 3.7 amu^½ Å in mass-weighted distance, and give 0.16 eV to phonons, so the emission peaks at 1.08 eV. Of that relaxation, 0.08 eV is the correction for the cell's size, mostly for the ions' polarisation beyond it. The motion and its forces are only those within the cell. By the forces that set off that motion, the phonons' mean energy is 16 meV, and so the Huang–Rhys factor is 10. That makes the band 0.12 eV wide at half its height in the cold, and 0.22 eV at 300 K. The two states' parabolas cross 1.8 eV up, which is the classical barrier to capture without light. Any error in HSE06's gap passes into these energies.", "At a charge of 0 the hole was trapped only in the first supercell, so it may be shallow, and that charge's energy and levels aren't settled.", "These numbers aren't settled, and are only for information. With the Fermi level at the valence-band top, the formation energy came out at 3.49 eV at a charge of 0. A localised carrier's energy is from an orbital of the distorted cell without it, and moves with its band edge from r²SCAN to HSE06. Counted from the valence-band top, the runs put the level (0/−1) at 0.16 eV.", "Another form of this crystal is 3 meV per atom lower, so this one may be unstable to a distortion that this supercell can't hold."]}, "run_times": {"this_property": ["Our DFT code, r²SCAN single point, 2 runs (8 atoms): 8 s (54 k-points) and 12 s (256 k-points) on 4 vCPUs (AMD EPYC).", "Our DFT code, r²SCAN single point with band energies, 3 runs (8 atoms, 5×5×5 k-mesh): from 9 s (bands at 2 k-points) to 17 s (bands at 36 k-points) on 4 vCPUs (AMD EPYC), summing to 36 s.", "Our DFT code, HSE06 single point with band energies (8 atoms, 54 k-points, bands at 1 k-point): 26 s on 16 vCPUs (AMD EPYC).", "Our DFT code, r²SCAN DFPT Γ-point phonons, permittivity and Born charges with their ground state (8 atoms, 5×5×5 k-mesh, 7×7×7 k-mesh for the density and further k-points of its own for the field's response): 76 s on 16 vCPUs (AMD EPYC).", "pydefect, finite-size charge corrections, 33 runs: 2 to 5 s each on 4 vCPUs, summing to 84 s.", "Its runs, timed or not, include those on the perfect crystal, and any on an element, but not those behind its hull of competing phases."]}}